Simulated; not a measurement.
{"formula": "MnSb2F12", "space_group": "P-1", "property": "shifts of the vibrations at Γ with pressure", "method": {"name": "harmonic modes at Γ, from force constants by displacements in r²SCAN+U+rVV10, in cells with 2% less and more volume, with the shape and atoms relaxed, in the same magnetic order", "program": "The DFT code, with our own scripts for the modes and their slopes", "known_error": "We haven't tested a magnet's slopes against measurement, but in 14 insulators without moments, half of 62 measured slopes, all under 10 cm⁻¹ per GPa, were met within 0.4."}, "notes": ["A Grüneisen parameter is −d ln ν/d ln V, and a slope is that times the frequency over the bulk modulus, both at zero pressure and 0 K.", "In our tests, two codes' Grüneisen parameters differed by up to 0.15 for lines above 170 cm⁻¹, and mostly by up to 0.4 for those from 90 to 150, and none under 90 was compared. For a line near 90 cm⁻¹ that pressure softens fast, they were −5.9 and −4.4.", "Polar modes are taken at their transverse frequencies.", "The cell's angles change too, so the axes' changes needn't add up to the volume's.", "The values leave out spin–orbit coupling.", "The remaining notes are on the crystal's structure and ground state.", "In our tests on five chlorides and bromides, the gap in r²SCAN with a U was up to 1.5 eV too narrow. We have tested no fluoride, whose gap may be several eV too narrow.", "r²SCAN+U+rVV10 can choose the wrong magnetic order, or give one to a crystal that really has none."], "structure": {"cell": {"a": 4.988, "b": 5.497, "c": 8.547, "alpha": 74.42, "beta": 89.86, "gamma": 63.13}, "sites": [["Mn", "1a", 0, 0, 0], ["Sb", "2i", 0.2569, 0.5153, 0.7292], ["F", "2i", 0.0337, 0.2583, 0.4536], ["F", "2i", -0.0037, 0.7292, 0.8657], ["F", "2i", 0.0651, 0.2728, 0.7939], ["F", "2i", 0.4473, 0.7432, 0.7125], ["F", "2i", 0.4737, 0.7334, 0.0646], ["F", "2i", 0.4651, 0.7369, 0.3706]], "relaxed_in": "r²SCAN+U+rVV10 (U = 1.7 eV on Mn)", "starting_structure": "a measured one from the Crystallography Open Database"}, "values": {"highest_mode_slope_cm-1_per_GPa": 2.7, "highest_mode_gruneisen_parameter": 0.1, "least_gruneisen_parameter_of_modes_from_50_cm-1": -0.1, "modes": [{"frequency_cm-1": 73, "symmetry": "Ag", "allowed_in": "Raman", "gruneisen_parameter": 1.8, "slope_cm-1_per_GPa": 5.1, "kinetic_energy_and_motion": "F 53%, Sb 47%; shifts SbF₆ groups"}, {"frequency_cm-1": 77, "symmetry": "Au", "allowed_in": "infrared", "gruneisen_parameter": 2.4, "slope_cm-1_per_GPa": 7.3, "kinetic_energy_and_motion": "F 81%, Mn 18%; turns SbF₆ groups"}, {"frequency_cm-1": 78, "symmetry": "Ag", "allowed_in": "Raman", "gruneisen_parameter": 1.8, "slope_cm-1_per_GPa": 5.5, "kinetic_energy_and_motion": "F 55%, Sb 45%; shifts SbF₆ groups"}, {"frequency_cm-1": 88, "symmetry": "Ag", "allowed_in": "Raman", "gruneisen_parameter": 2.9, "slope_cm-1_per_GPa": 10.2, "kinetic_energy_and_motion": "F 50%, Sb 50%; shifts SbF₆ groups"}, {"frequency_cm-1": 90, "symmetry": "Au", "allowed_in": "infrared", "gruneisen_parameter": 1.9, "slope_cm-1_per_GPa": 6.8, "kinetic_energy_and_motion": "F 92%; turns SbF₆ groups"}, {"frequency_cm-1": 99, "symmetry": "Au", "allowed_in": "infrared", "gruneisen_parameter": 2.4, "slope_cm-1_per_GPa": 9.6, "kinetic_energy_and_motion": "F 89%; turns SbF₆ groups"}, {"frequency_cm-1": 120, "symmetry": "Ag", "allowed_in": "Raman", "gruneisen_parameter": 1.8, "slope_cm-1_per_GPa": 8.6, "kinetic_energy_and_motion": "F 90%; turns SbF₆ groups"}, {"frequency_cm-1": 124, "symmetry": "Ag", "allowed_in": "Raman", "gruneisen_parameter": 1.9, "slope_cm-1_per_GPa": 9.3, "kinetic_energy_and_motion": "F 95%; turns SbF₆ groups"}, {"frequency_cm-1": 157, "symmetry": "Au", "allowed_in": "infrared", "gruneisen_parameter": 0.1, "slope_cm-1_per_GPa": 0.4, "kinetic_energy_and_motion": "F 85%; bends SbF₆ groups"}, {"frequency_cm-1": 158, "symmetry": "Ag", "allowed_in": "Raman", "gruneisen_parameter": 2.0, "slope_cm-1_per_GPa": 12.5, "kinetic_energy_and_motion": "F 93%; turns SbF₆ groups"}, {"frequency_cm-1": 160, "symmetry": "Au", "allowed_in": "infrared", "gruneisen_parameter": -0.1, "slope_cm-1_per_GPa": -0.8, "kinetic_energy_and_motion": "F 69%, Mn 30%; bends SbF₆ groups"}, {"frequency_cm-1": 175, "symmetry": "Au", "allowed_in": "infrared", "gruneisen_parameter": 0.6, "slope_cm-1_per_GPa": 4.2, "kinetic_energy_and_motion": "F 64%, Mn 36%"}, {"frequency_cm-1": 187, "symmetry": "Ag", "allowed_in": "Raman", "gruneisen_parameter": 0.58, "slope_cm-1_per_GPa": 4.3, "kinetic_energy_and_motion": "F 98%; bends SbF₆ groups"}, {"frequency_cm-1": 192, "symmetry": "Au", "allowed_in": "infrared", "gruneisen_parameter": 0.31, "slope_cm-1_per_GPa": 2.4, "kinetic_energy_and_motion": "F 64%, Mn 31%; bends SbF₆ groups"}, {"frequency_cm-1": 200, "symmetry": "Ag", "allowed_in": "Raman", "gruneisen_parameter": 0.64, "slope_cm-1_per_GPa": 5.1, "kinetic_energy_and_motion": "F 100%; bends SbF₆ groups"}, {"frequency_cm-1": 204, "symmetry": "Au", "allowed_in": "infrared", "gruneisen_parameter": 0.26, "slope_cm-1_per_GPa": 2.1, "kinetic_energy_and_motion": "F 60%, Mn 26%; bends SbF₆ groups"}, {"frequency_cm-1": 209, "symmetry": "Ag", "allowed_in": "Raman", "gruneisen_parameter": 0.85, "slope_cm-1_per_GPa": 7.1, "kinetic_energy_and_motion": "F 92%; bends SbF₆ groups"}, {"frequency_cm-1": 227, "symmetry": "Au", "allowed_in": "infrared", "gruneisen_parameter": 0.48, "slope_cm-1_per_GPa": 4.4, "kinetic_energy_and_motion": "F 85%; bends SbF₆ groups"}, {"frequency_cm-1": 250, "symmetry": "Au", "allowed_in": "infrared", "gruneisen_parameter": 0.03, "slope_cm-1_per_GPa": 0.3, "kinetic_energy_and_motion": "F 69%, Sb 22%; bends SbF₆ groups"}, {"frequency_cm-1": 260, "symmetry": "Ag", "allowed_in": "Raman", "gruneisen_parameter": 0.25, "slope_cm-1_per_GPa": 2.6, "kinetic_energy_and_motion": "F 77%, Sb 23%; bends SbF₆ groups"}, {"frequency_cm-1": 263, "symmetry": "Au", "allowed_in": "infrared", "gruneisen_parameter": 0.13, "slope_cm-1_per_GPa": 1.4, "kinetic_energy_and_motion": "F 65%, Sb 25%; bends SbF₆ groups"}, {"frequency_cm-1": 269, "symmetry": "Au", "allowed_in": "infrared", "gruneisen_parameter": 0.37, "slope_cm-1_per_GPa": 4.0, "kinetic_energy_and_motion": "F 92%; bends SbF₆ groups"}, {"frequency_cm-1": 278, "symmetry": "Ag", "allowed_in": "Raman", "gruneisen_parameter": 0.52, "slope_cm-1_per_GPa": 5.8, "kinetic_energy_and_motion": "F 86%; bends SbF₆ groups"}, {"frequency_cm-1": 280, "symmetry": "Ag", "allowed_in": "Raman", "gruneisen_parameter": 0.37, "slope_cm-1_per_GPa": 4.2, "kinetic_energy_and_motion": "F 89%; bends SbF₆ groups"}, {"frequency_cm-1": 296, "symmetry": "Ag", "allowed_in": "Raman", "gruneisen_parameter": 0.59, "slope_cm-1_per_GPa": 6.9, "kinetic_energy_and_motion": "F 99%; bends SbF₆ groups"}, {"frequency_cm-1": 304, "symmetry": "Au", "allowed_in": "infrared", "gruneisen_parameter": 0.81, "slope_cm-1_per_GPa": 9.8, "kinetic_energy_and_motion": "F 55%, Mn 33%; stretches Mn–F"}, {"frequency_cm-1": 309, "symmetry": "Ag", "allowed_in": "Raman", "gruneisen_parameter": 0.59, "slope_cm-1_per_GPa": 7.3, "kinetic_energy_and_motion": "F 94%; bends SbF₆ groups"}, {"frequency_cm-1": 321, "symmetry": "Au", "allowed_in": "infrared", "gruneisen_parameter": 0.69, "slope_cm-1_per_GPa": 8.8, "kinetic_energy_and_motion": "F 74%, Mn 17%; bends SbF₆ groups"}, {"frequency_cm-1": 327, "symmetry": "Ag", "allowed_in": "Raman", "gruneisen_parameter": 0.52, "slope_cm-1_per_GPa": 6.8, "kinetic_energy_and_motion": "F 89%; bends SbF₆ groups"}, {"frequency_cm-1": 333, "symmetry": "Au", "allowed_in": "infrared", "gruneisen_parameter": 0.71, "slope_cm-1_per_GPa": 9.4, "kinetic_energy_and_motion": "F 81%, Mn 15%; bends SbF₆ groups"}, {"frequency_cm-1": 491, "symmetry": "Ag", "allowed_in": "Raman", "gruneisen_parameter": 0.26, "slope_cm-1_per_GPa": 5.1, "kinetic_energy_and_motion": "F 97%; stretches Sb–F antisymmetrically"}, {"frequency_cm-1": 505, "symmetry": "Ag", "allowed_in": "Raman", "gruneisen_parameter": 0.37, "slope_cm-1_per_GPa": 7.5, "kinetic_energy_and_motion": "F 97%; stretches Sb–F antisymmetrically"}, {"frequency_cm-1": 507, "symmetry": "Au", "allowed_in": "infrared", "gruneisen_parameter": 0.21, "slope_cm-1_per_GPa": 4.3, "kinetic_energy_and_motion": "F 97%; stretches Sb–F antisymmetrically"}, {"frequency_cm-1": 521, "symmetry": "Au", "allowed_in": "infrared", "gruneisen_parameter": 0.32, "slope_cm-1_per_GPa": 6.7, "kinetic_energy_and_motion": "F 97%; stretches Sb–F antisymmetrically"}, {"frequency_cm-1": 582, "symmetry": "Au", "allowed_in": "infrared", "gruneisen_parameter": 0.29, "slope_cm-1_per_GPa": 6.8, "kinetic_energy_and_motion": "F 91%; stretches Sb–F"}, {"frequency_cm-1": 613, "symmetry": "Ag", "allowed_in": "Raman", "gruneisen_parameter": 0.22, "slope_cm-1_per_GPa": 5.3, "kinetic_energy_and_motion": "F 95%; stretches Sb–F"}, {"frequency_cm-1": 671, "symmetry": "Ag", "allowed_in": "Raman", "gruneisen_parameter": 0.09, "slope_cm-1_per_GPa": 2.4, "kinetic_energy_and_motion": "F 85%, Sb 15%; stretches Sb–F antisymmetrically"}, {"frequency_cm-1": 671, "symmetry": "Au", "allowed_in": "infrared", "gruneisen_parameter": 0.07, "slope_cm-1_per_GPa": 2.0, "kinetic_energy_and_motion": "F 89%; stretches Sb–F"}, {"frequency_cm-1": 675, "symmetry": "Au", "allowed_in": "infrared", "gruneisen_parameter": 0.08, "slope_cm-1_per_GPa": 2.1, "kinetic_energy_and_motion": "F 85%, Sb 15%; stretches Sb–F antisymmetrically"}, {"frequency_cm-1": 677, "symmetry": "Ag", "allowed_in": "Raman", "gruneisen_parameter": 0.05, "slope_cm-1_per_GPa": 1.4, "kinetic_energy_and_motion": "F 84%, Sb 16%; stretches Sb–F antisymmetrically"}, {"frequency_cm-1": 690, "symmetry": "Au", "allowed_in": "infrared", "gruneisen_parameter": 0.14, "slope_cm-1_per_GPa": 3.8, "kinetic_energy_and_motion": "F 86%; stretches Sb–F antisymmetrically"}, {"frequency_cm-1": 703, "symmetry": "Ag", "allowed_in": "Raman", "gruneisen_parameter": 0.1, "slope_cm-1_per_GPa": 2.7, "kinetic_energy_and_motion": "F 82%, Sb 18%; stretches Sb–F antisymmetrically"}], "bulk_modulus_GPa": 25, "percent_change_of_axes_for_1_percent_of_volume": {"a": 0.44, "b": 0.23, "c": 0.35}}, "ground_state": {"method": "r²SCAN+U+rVV10", "program": "dft", "energy_above_hull_meV_per_atom": 0, "magnetic_order": "antiferromagnetic"}, "notes_on_the_results": {"notes": ["A separate calculation of its harmonic spectrum, by frozen waves, found no imaginary mode at its own wavevectors.", "The remaining notes are on the crystal's structure and ground state.", "Its volume ends 7% smaller than in the measured structure from which it began. The calculation leaves out thermal and zero-point expansion."]}, "run_times": {"this_property": ["r²SCAN+U+rVV10 relaxation in a fixed cell, 11 runs (30 atoms, 112 k-points, spin-polarised): from 36 s (1 step) to 73 s (5 steps) on 16 vCPUs (AMD EPYC), summing to 11 min.", "r²SCAN+U+rVV10 finite-difference Γ-point phonons with their ground state, 3 runs (30 atoms, 24 k-points, spin-polarised): 8.0 to 21 min each on 16 vCPUs, summing to 42 min.", "Together these used 14 vCPU-hours."]}}